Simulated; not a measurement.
{"series": "H adatoms on metals' bcc (211) faces", "what_changes": "the substrate's metal", "about": "These values are gathered from the members' own records, and the series may have further members that aren't given here. A pair of members is compared in the methods that have both. The methods disagree on it if two put it in opposite orders, each by more than any stated margin, and it's otherwise too close to tell if one is within that margin. Signs are counted likewise. A percentage is null where the mean size is within the margin. Agreement between methods doesn't show that they're right.", "quantities": [{"quantity": "barrier for hopping, in the easiest direction, in eV", "methods_and_checks": ["Plane-wave PAW in the DFT code. Sites and paths were searched on a learned potential that was corrected to each member's first method, and were converged in every semilocal one, while any hybrid's values are single points. A barrier for hopping is the highest saddle on the lowest route that was found from the adatom's lowest site to a copy of it, less that site's energy. On flat faces, mostly of metals, r²SCAN+rVV10's barriers have a median error of 26% against 87 measurements, which misses our mark of 20%."], "members": [{"member": "Mo(211)", "note": "Its own record lists a doubt.", "r²SCAN+rVV10": 0.418, "PBEsol": 0.326, "RPBE": 0.383}, {"member": "W(211)", "note": "Its own record lists a doubt.", "PBEsol": 0.591, "r²SCAN+rVV10": 0.743, "RPBE": 0.671}], "agreement": {"margin": 0.02, "all methods": {"on_each_member's_sign": {"agree": 2, "disagree": 0}, "on_each_pair's_order": {"agree": 1, "disagree": 0}}, "PBEsol against r²SCAN+rVV10": {"on_each_member's_sign": {"agree": 2, "disagree": 0}, "on_each_pair's_order": {"agree": 1, "disagree": 0}, "mean_difference": -0.122, "mean_absolute_difference_as_percent_of_the_mean_size": 21.0, "mean_absolute_difference_in_changes_between_members_as_percent_of_their_mean_size": 18.5}, "RPBE against r²SCAN+rVV10": {"on_each_member's_sign": {"agree": 2, "disagree": 0}, "on_each_pair's_order": {"agree": 1, "disagree": 0}, "mean_difference": -0.0535, "mean_absolute_difference_as_percent_of_the_mean_size": 9.2, "mean_absolute_difference_in_changes_between_members_as_percent_of_their_mean_size": 11.4}}}, {"quantity": "barrier for hopping, in any other direction, in eV", "methods_and_checks": ["Plane-wave PAW in the DFT code. Sites and paths were searched on a learned potential that was corrected to each member's first method, and were converged in every semilocal one, while any hybrid's values are single points. A barrier for hopping is the highest saddle on the lowest route that was found from the adatom's lowest site to a copy of it, less that site's energy. On flat faces, mostly of metals, r²SCAN+rVV10's barriers have a median error of 26% against 87 measurements, which misses our mark of 20%."], "members": [{"member": "Mo(211)", "note": "Its own record lists a doubt.", "r²SCAN+rVV10": 0.489, "PBEsol": 0.4, "RPBE": 0.481}, {"member": "W(211)", "note": "Its own record lists a doubt.", "PBEsol": 0.713, "r²SCAN+rVV10": 0.859, "RPBE": 0.802}], "agreement": {"margin": 0.02, "all methods": {"on_each_member's_sign": {"agree": 2, "disagree": 0}, "on_each_pair's_order": {"agree": 1, "disagree": 0}}, "PBEsol against r²SCAN+rVV10": {"on_each_member's_sign": {"agree": 2, "disagree": 0}, "on_each_pair's_order": {"agree": 1, "disagree": 0}, "mean_difference": -0.117, "mean_absolute_difference_as_percent_of_the_mean_size": 17.4, "mean_absolute_difference_in_changes_between_members_as_percent_of_their_mean_size": 15.4}, "RPBE against r²SCAN+rVV10": {"on_each_member's_sign": {"agree": 2, "disagree": 0}, "on_each_pair's_order": {"agree": 1, "disagree": 0}, "mean_difference": -0.0325, "mean_absolute_difference_as_percent_of_the_mean_size": 4.8, "mean_absolute_difference_in_changes_between_members_as_percent_of_their_mean_size": 13.2}}}, {"quantity": "adsorption energy, in eV", "methods_and_checks": ["Plane-wave PAW in the DFT code. Sites and paths were searched on a learned potential that was corrected to each member's first method, and were converged in every semilocal one, while any hybrid's values are single points. An adsorption energy is from the clean slab and the free atom, and is negative where the atom binds. Against 26 measured adsorption energies of metal atoms, nearly all on metals, r²SCAN+rVV10's median error is 26% (0.53 eV; always guessing the measured median gives 15%), and it binds too strongly in 21. That misses our mark of 10%."], "members": [{"member": "Mo(211)", "note": "Its own record lists a doubt.", "r²SCAN+rVV10": -3.24, "PBEsol": -3.209, "RPBE": -2.977}, {"member": "W(211)", "note": "Its own record lists a doubt.", "PBEsol": -3.429, "r²SCAN+rVV10": -3.497, "RPBE": -3.205}], "agreement": {"margin": 0.02, "all methods": {"on_each_member's_sign": {"agree": 2, "disagree": 0}, "on_each_pair's_order": {"agree": 1, "disagree": 0}}, "PBEsol against r²SCAN+rVV10": {"on_each_member's_sign": {"agree": 2, "disagree": 0}, "on_each_pair's_order": {"agree": 1, "disagree": 0}, "mean_difference": 0.0495, "mean_absolute_difference_as_percent_of_the_mean_size": 1.5, "mean_absolute_difference_in_changes_between_members_as_percent_of_their_mean_size": 14.4}, "RPBE against r²SCAN+rVV10": {"on_each_member's_sign": {"agree": 2, "disagree": 0}, "on_each_pair's_order": {"agree": 1, "disagree": 0}, "mean_difference": 0.278, "mean_absolute_difference_as_percent_of_the_mean_size": 8.2, "mean_absolute_difference_in_changes_between_members_as_percent_of_their_mean_size": 11.3}}}]}